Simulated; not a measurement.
{"title": "HCl breaking the last Ge–Si back bond of (*Si)GeH(OH)₂, on Si(111), with one H on each top Si atom", "sort": "cleavage of the last back bond", "process": "chemical etching, by neutral molecules or atoms in a vacuum, with no ions, light or solvent", "equation": "(*Si)GeH(OH)₂ + HCl(g) → *SiH + GeHCl(OH)₂(g)", "notation": "A star marks an atom that is bound to the rest of the solid, a dot a dangling bond, and (g) one molecule or atom in the gas.", "surface": "Si(111), with one H on each top Si atom. In place of one H, a further Ge atom with H, OH and OH was bound to the surface.", "molecules": ["HCl, hydrogen chloride"], "series": [{"series": "A molecule breaks one of a surface atom's bonds (the proton's relay: none; the surface: Si(111), with one H on each top Si atom; the site: 1; the bond: to *Si (a back bond); the atom's end groups: H(OH)₂; the atom's bonds to the solid: 1; the added atom: Ge)", "what_changes": "the etchant", "here": "HCl"}, {"series": "A molecule breaks one of a surface atom's bonds (the etchant: HCl; the proton's relay: none; the surface: Si(111), with one H on each top Si atom; the site: 1; the bond: to *Si (a back bond); the atom's bonds to the solid: 1; the added atom: Ge)", "what_changes": "the atom's end groups", "here": "H(OH)₂"}], "method": {"slab": "The slab was cut from the bulk crystal, with 3 bilayers and an H-capped back. The lowest bilayer and its H are held. For this record DFT relaxed all but the 27 held atoms of the slab's 77 (GeSi₅₄H₂₀O₂), in a periodic cell of 11.53 by 11.53 Å at 120° (1.15 nm²) that is 27.5 Å high. The cell's sides and the held atoms' places were set beforehand, with our DFT code, another plane-wave PAW code.", "dft": "Plane-wave PAW DFT in VASP 6.6.1, with a cutoff of 500 eV, a 2×2 mesh of k-points shifted from Γ by 0.5 and 0.5 of a step, Gaussian smearing of 0.01 eV and a dipole correction. Each gas is one molecule in a box, at the same cutoff. The PAW datasets are VASP's Cl_h, Ge_d, H_GW, O_GW_new and Si, whose projectors are applied in real space on slabs. Structures were converged on r²SCAN+rVV10's own forces, to 0.03 eV/Å unless a doubt says otherwise, by our optimiser, in which a learned potential only chooses the next point. Each energy is then a single point from a fresh start, with its total moment held at a whole number. Where a closed shell on a slab had orbitals that polarise easily, or a narrow gap, a start with opposed moments was tried too, and a triplet if that won, if the gap was narrow or, in r²SCAN+rVV10, if one atom had filled and empty levels close together. A molecule with a small gap was tried at other total moments. Other methods began from r²SCAN+rVV10's moments, and on a slab kept an open shell's total. The lowest state is given, and that search can miss a lower one. The values in HSE06-D3(BJ), rev-vdW-DF2 and RPBE are such single points on r²SCAN+rVV10's structures, and not those methods' own minima or saddles. RPBE has no dispersion term, so can put a state that dispersion binds, as it does a large adsorbed molecule, far too high. Short launches in RPBE start each run, seed its spins, and print the charges of r²SCAN+rVV10's orbitals, which they then hold still. Their energies and forces, of which VASP can warn, aren't used. HSE06's exact exchange is on VASP's coarser grid (PRECFOCK = Fast), which by an estimate puts about 1% of such cases off by 0.02 to 0.05 eV, or over 10% of a small value.", "search": "Paths were searched with the potential PET-MAD (PET-MAD-S 1.6, learned from r²SCAN without spin), with D3(BJ) added. From 1 choice of reacting atoms it relaxed 112 poses with the bonds half made, tried to climb from 16 of them to saddles, and drove the bonds from 10 other starts, and found 17 paths, repeats included. 3 of the lowest paths were then tried in DFT. The record gives one that runs downhill from the gas if there is one, and otherwise the lowest, preferring those without side reactions. Each saddle has a negative curvature in DFT, and was followed down on both sides. A lower path, or another reaction altogether, may exist. Any barrier between the gas and the path's start wasn't searched for in DFT. Beside those counts, a second search from 40 new starts, with another learned potential, offered DFT one further path. The path that is given came from it. The lowest product was also sought by a second search, from new starts.", "clusters": "A value “on a cluster” is the slab's in HSE06-D3(BJ), plus the named method's less HSE06-D3(BJ)'s on H13ClGeO2Si4, which is cut from each structure around the reacting atoms, with H on its 9 cut bonds. A gas is its own cluster. Those runs are PySCF's, all-electron and scalar-relativistic (X2C), with density fitting and no counterpoise correction. The functionals are in x2c-TZVPPall with added diffuse functions, and the VV10 and rVV10 terms are evaluated on densities that were converged without them. CCSD(T) is on restricted Hartree–Fock orbitals in x2c-TZVPPall, with a frozen core, and without the empty natural orbitals that MP2 and HSE06 hardly fill. MP2 adds those orbitals and the step to x2c-QZVPPall with diffuse functions, without extrapolating. Whatever the cluster leaves out, such as most of a molecule's binding by dispersion, stays the hybrid's. As a test of the cut, the change from r²SCAN+rVV10 to HSE06-D3(BJ) in the barrier differs by 0.01 eV between cluster and slab, or 0% of that value. In six steps of deposition, ωB97M-V's values on a cluster lay a mean 0.07 eV (6%) from its values on the whole slab in our DFT code, mostly binding more, and 0.19 eV (25%) for one adsorption.", "zero_point_terms": "They are harmonic, from the vibrations of 12 atoms at and around the reacting bonds, with all the others held. DFT's are from central differences of 0.03 Å, which soften the turning of an X–H, so that a free H₂'s or HF's reads up to about 200i cm⁻¹. "}, "known_errors": ["Where 17 saddles from the same search were set against experiments, mostly for small molecules on silicon and metals, r²SCAN+rVV10's energy from the gas was off by 0.38 eV on average (70% of their mean size), and too low in 16. Against seven measured activation energies of eliminations from silanes, halodisilanes and germanes in the gas, r²SCAN+rVV10 with zero-point terms was off by 0.18 eV on average (8%), and missed our mark on the changes between like reactions (0.28 eV off, or about 100% of their mean size). On those molecules ωB97M-V (7%) and CCSD(T) (5%) met our marks. The highest step of one atom's removal didn't predict the measured activation energies of eight whole etches of Si and SiO₂, and missed our mark. Three of those, all by halogens or their atoms, had a stage for which no path to a stable product was found, and the other five were off by 0.8 eV on average (about 80%). These checks, and any counts of repeated searches, are from calculations in our DFT code, another code. The quickest 26 of 28 steps that were searched afresh in both codes had the same sort of outcome, though in one a search found only a part of the path. Their r²SCAN+rVV10 barriers and other energies differed by a mean 0.018 eV (under 2%), and by at most 0.05 eV but for two reaction energies (0.13 and 0.28 eV), whose searches probably found different products. The other 2 weren't compared.", "In a random 44 steps with a whole barrier, a harder search from another seed moved that by a mean 0.04 eV (3%), and lowered no highest saddle by over 0.05 eV, but in two it found only a barrier 0.3 or 0.5 eV (5 or 48%) higher. Of eight with a partial or stray path, it lowered one by 1.05 eV (75% of those barriers' mean). Of 11 with no barrier, it gave a saddle in one. ", "Energies are electronic ones, extrapolated to no smearing, with no zero-point, thermal or entropy terms and no spin–orbit coupling. They hold for this slab and coverage, and the slab's size wasn't varied for this case."], "reacting_bonds": {"mechanism_searched": "The reacting Ge atom gains Cl, and the Si atom from which it parts gains H.", "site_and_mechanism": "directly", "bonds_to_form": ["Ge72–Cl78", "Si46–H79"], "bonds_to_break": ["Cl78–H79", "Ge72–Si46"]}, "outcome": "One saddle was found on the path.", "values": [{"quantity": "barrier", "definition": "The energy of the saddle less that of the adsorbed complex. The path itself starts 0.23 eV above the latter, and no barrier between those two was calculated.", "eV": {"r²SCAN+rVV10": 1.55, "CCSD(T) on a cluster": 1.82, "HSE06-D3(BJ)": 1.67, "rev-vdW-DF2": 1.5, "RPBE": 1.75, "ωB97M-V on a cluster": 1.79}, "agreement": "The slab's 3 methods with dispersion span 0.17 eV, or 11% of r²SCAN+rVV10's value.", "zero_point_term_to_add_eV": {"r²SCAN+rVV10": -0.07}}, {"quantity": "saddle's energy from the gas", "definition": "The energy of the saddle less that of the reactants apart. It's negative where the saddle lies below the gas's level.", "eV": {"r²SCAN+rVV10": 1.14, "CCSD(T) on a cluster": 1.53, "HSE06-D3(BJ)": 1.27, "rev-vdW-DF2": 1.12, "RPBE": 1.67, "ωB97M-V on a cluster": 1.47}, "agreement": "The slab's 3 methods with dispersion agree on the sign, and span 0.15 eV, or 13% of r²SCAN+rVV10's value. RPBE, without dispersion, has the same sign as r²SCAN+rVV10.", "zero_point_term_to_add_eV": {"r²SCAN+rVV10": -0.01}}, {"quantity": "reverse barrier", "definition": "The energy of the saddle less that of the path's end.", "eV": {"r²SCAN+rVV10": 1.68, "CCSD(T) on a cluster": 2.02, "HSE06-D3(BJ)": 1.72, "rev-vdW-DF2": 1.57, "RPBE": 2.12, "ωB97M-V on a cluster": 2.0}, "agreement": "The slab's 3 methods with dispersion span 0.15 eV, or 9% of r²SCAN+rVV10's value.", "zero_point_term_to_add_eV": {"r²SCAN+rVV10": -0.06}}, {"quantity": "adsorption energy", "definition": "The energy of the adsorbed complex less that of the reactants apart. It's negative where the gas binds, before it reacts. Only places near the reacting sites were searched.", "eV": {"r²SCAN+rVV10": -0.41, "CCSD(T) on a cluster": -0.29, "HSE06-D3(BJ)": -0.39, "rev-vdW-DF2": -0.38, "RPBE": -0.08, "ωB97M-V on a cluster": -0.32}, "agreement": "The slab's 3 methods with dispersion agree on the sign, and span 0.03 eV, or 7% of r²SCAN+rVV10's value. RPBE, without dispersion, has the same sign as r²SCAN+rVV10.", "zero_point_term_to_add_eV": {"r²SCAN+rVV10": 0.06}}, {"quantity": "reaction energy", "definition": "The energy of the products apart less that of the reactants apart. It's negative where the step releases energy. The surface after was relaxed from this path's end, and may not be in its lowest form.", "eV": {"r²SCAN+rVV10": -0.31, "CCSD(T) on a cluster": -0.22, "HSE06-D3(BJ)": -0.14, "rev-vdW-DF2": -0.22, "RPBE": -0.59, "ωB97M-V on a cluster": -0.25}, "agreement": "The slab's 3 methods with dispersion agree on the sign, and span 0.17 eV, or 55% of r²SCAN+rVV10's value. RPBE, without dispersion, has the same sign as r²SCAN+rVV10.", "zero_point_term_to_add_eV": {"r²SCAN+rVV10": 0.04}}, {"quantity": "reaction energy before anything leaves", "definition": "The energy of the path's end less that of the reactants apart.", "eV": {"r²SCAN+rVV10": -0.53, "CCSD(T) on a cluster": -0.49, "HSE06-D3(BJ)": -0.45, "rev-vdW-DF2": -0.46, "RPBE": -0.45, "ωB97M-V on a cluster": -0.53}, "agreement": "The slab's 3 methods with dispersion agree on the sign, and span 0.08 eV, or 15% of r²SCAN+rVV10's value. RPBE, without dispersion, has the same sign as r²SCAN+rVV10.", "zero_point_term_to_add_eV": {"r²SCAN+rVV10": 0.05}}, {"quantity": "desorption energy of what leaves", "definition": "The energy of the products apart less that of the path's end. It includes the surface's relaxation afterwards, and no barrier to it was searched for.", "eV": {"r²SCAN+rVV10": 0.22, "CCSD(T) on a cluster": 0.27, "HSE06-D3(BJ)": 0.31, "rev-vdW-DF2": 0.23, "RPBE": -0.15, "ωB97M-V on a cluster": 0.28}, "agreement": "The slab's 3 methods with dispersion agree on the sign, and span 0.09 eV, or 41% of r²SCAN+rVV10's value. RPBE, without dispersion, has the opposite sign to r²SCAN+rVV10.", "zero_point_term_to_add_eV": {"r²SCAN+rVV10": -0.01}}], "rate_constants": {"about": "log₁₀ of rates in s⁻¹ over one saddle at one site, by harmonic transition-state theory. Each takes its method's energies, and r²SCAN+rVV10's quantum vibrations of the atoms that the zero-point terms cover, with those under 50 cm⁻¹ raised to that. The spread is that of the methods with dispersion. It isn't the whole error, since tunnelling, other paths, anharmonic motion and the other atoms' entropy are left out. None is given where a barrier is too low for the theory, or from a molecule that the method binds by under 3kT. They haven't been checked against measurements, and aren't rates of growth or etching.", "tables": [{"of": "From the gas over the saddle. It's for a free site and an ideal gas at 1 Torr, and holds while adsorbed molecules mostly desorb again. None is given where they would mostly fill the site.", "rates": [{"celsius": 25, "log10_per_second": {"r²SCAN+rVV10": -16.8, "CCSD(T) on a cluster": -23.3, "HSE06-D3(BJ)": -19.0, "rev-vdW-DF2": -16.3, "RPBE": -25.7, "ωB97M-V on a cluster": -22.2}, "spread_in_decades": 7.0}, {"celsius": 250, "log10_per_second": {"r²SCAN+rVV10": -8.7, "CCSD(T) on a cluster": -12.4, "HSE06-D3(BJ)": -9.9, "rev-vdW-DF2": -8.4, "RPBE": -13.8, "ωB97M-V on a cluster": -11.8}, "spread_in_decades": 4.0}, {"celsius": 600, "log10_per_second": {"r²SCAN+rVV10": -4.2, "CCSD(T) on a cluster": -6.5, "HSE06-D3(BJ)": -5.0, "rev-vdW-DF2": -4.1, "RPBE": -7.3, "ωB97M-V on a cluster": -6.1}, "spread_in_decades": 2.4}]}, {"of": "From the adsorbed complex over the saddle. The molecule can desorb instead, so this doesn't rank gases by how readily they react.", "rates": [{"celsius": 25, "log10_per_second": {"r²SCAN+rVV10": -13.1, "CCSD(T) on a cluster": -17.7, "HSE06-D3(BJ)": -15.0, "rev-vdW-DF2": -12.2, "RPBE": null, "ωB97M-V on a cluster": -17.1}, "spread_in_decades": 5.5}, {"celsius": 250, "log10_per_second": {"r²SCAN+rVV10": -2.2, "CCSD(T) on a cluster": -4.9, "HSE06-D3(BJ)": -3.4, "rev-vdW-DF2": -1.7, "RPBE": null, "ωB97M-V on a cluster": -4.5}, "spread_in_decades": 3.2}, {"celsius": 600, "log10_per_second": {"r²SCAN+rVV10": 3.5, "CCSD(T) on a cluster": 2.0, "HSE06-D3(BJ)": 2.9, "rev-vdW-DF2": 3.8, "RPBE": null, "ωB97M-V on a cluster": 2.2}, "spread_in_decades": 1.8}]}, {"of": "Backwards from the path's end over the saddle. The molecule can desorb instead, so this doesn't rank gases by how readily they react.", "rates": [{"celsius": 25, "log10_per_second": {"r²SCAN+rVV10": -15.8, "CCSD(T) on a cluster": -21.7, "HSE06-D3(BJ)": -16.6, "rev-vdW-DF2": -14.1, "RPBE": null, "ωB97M-V on a cluster": -21.3}, "spread_in_decades": 7.6}, {"celsius": 250, "log10_per_second": {"r²SCAN+rVV10": -4.2, "CCSD(T) on a cluster": -7.5, "HSE06-D3(BJ)": -4.6, "rev-vdW-DF2": -3.2, "RPBE": null, "ωB97M-V on a cluster": -7.3}, "spread_in_decades": 4.3}, {"celsius": 600, "log10_per_second": {"r²SCAN+rVV10": null, "CCSD(T) on a cluster": 0.1, "HSE06-D3(BJ)": 1.8, "rev-vdW-DF2": null, "RPBE": null, "ωB97M-V on a cluster": 0.2}}]}]}, "notes": ["A separate search over sites and conformers found no product of this equation alone that lies more than 0.05 eV below this path's."], "states": {"about": "All of these are r²SCAN+rVV10's, unless a key names another method. An atom's number is its place in the cell, and a bonded neighbour is any atom within about 1.3 times the sum of the covalent radii, which at a saddle can be a mere contact. Energies count from the surface before the step, with any arriving gas far away. An imaginary wavenumber is from DFT's curvature along a direction that the optimiser's model gave, so its size is roughly a lower limit. Stiff vibrations are the harmonic ones above 1300 cm⁻¹, of the atoms around the reacting bonds alone. A slab's gap and edges are those of the whole thin slab at its k-points, surface states and underside included, so they aren't the material's own. Those points omit Γ, so they can overstate even the slab's gap, and serve only to compare states. Where a molecule has no bound empty level, its LUMO is a state of its box. The dipole is the whole cell's, and is positive where its positive end is on top. Bader's charges are left out where their basins were doubtful, and on a slab with covalent bonds between like atoms, where their signs can mislead. Hirshfeld's are on another scale, and are usually several times smaller. ", "in_order": [{"state": "the surface before the step", "is": "a minimum", "lengths_Å": {"Ge72–Si46": 2.38}, "stiff_vibrations_per_cm": [2105, 3748, 3796], "bonded_neighbours_Å": {"Si46": "Si45 2.34, Si37 2.35, Si43 2.35, Ge72 2.38", "Ge72": "H73 1.53, O76 1.79, O74 1.79, Si46 2.38"}, "hirshfeld_charges_e": {"Si46": 0.01, "Ge72": 0.38}, "gap_eV": {"r²SCAN+rVV10": 1.43, "HSE06-D3(BJ)": 1.85}, "band_edges_from_the_vacuum_eV": {"r²SCAN+rVV10": {"highest_filled": -5.11, "lowest_empty": -3.68}, "HSE06-D3(BJ)": {"highest_filled": -5.38, "lowest_empty": -3.52}}, "dipole_e_Å": -0.03}, {"state": "the arriving gas", "is": "a molecule of HCl", "lengths_Å": {"Cl78–H79": 1.28}, "stiff_vibrations_per_cm": [2979], "bonded_neighbours_Å": {"Cl78": "H79 1.28", "H79": "Cl78 1.28"}, "hirshfeld_charges_e": {"Cl78": -0.11, "H79": 0.11}, "homo_lumo_gap_eV": {"r²SCAN+rVV10": 7.79, "HSE06-D3(BJ)": 8.3}}, {"state": "the adsorbed complex", "is": "a minimum off the path, the lowest that was found with the gas whole, which may lie at another site", "energy_eV": -0.41, "lengths_Å": {"Cl78–H79": 1.34, "H79–O74": 1.62, "Cl78–H77": 2.56}, "stiff_vibrations_per_cm": [2102, 2125, 3714, 3780], "bonded_neighbours_Å": {"O74": "H75 0.96, Ge72 1.83", "H77": "O76 0.97", "Cl78": "H79 1.34", "H79": "Cl78 1.34"}, "hirshfeld_charges_e": {"O74": -0.26, "H77": 0.12, "Cl78": -0.14, "H79": 0.06}, "gap_eV": {"r²SCAN+rVV10": 1.43, "HSE06-D3(BJ)": 1.85}, "dipole_e_Å": -0.15}, {"state": "the path's start", "is": "a minimum", "energy_eV": -0.18, "lengths_Å": {"Ge72–Cl78": 4.08, "Si46–H79": 4.69, "Cl78–H79": 1.29, "Ge72–Si46": 2.38}}, {"state": "the saddle", "is": "a saddle", "energy_eV": 1.14, "lengths_Å": {"Ge72–Cl78": 2.77, "Si46–H79": 1.75, "Cl78–H79": 1.84, "Ge72–Si46": 2.75}, "angles_deg": {"H79–Cl78–Ge72": 41, "Si46–Ge72–Cl78": 80, "Cl78–H79–Si46": 162, "Ge72–Si46–H79": 41}, "imaginary_wavenumber_per_cm": 644, "stiff_vibrations_per_cm": [2192, 3683, 3692], "bonded_neighbours_Å": {"Si46": "H79 1.75, Si43 2.35, Si45 2.36, Si37 2.36, Ge72 2.75", "Ge72": "H73 1.51, H79 1.83, O74 1.75, O76 1.78, Si46 2.75, Cl78 2.77", "Cl78": "Ge72 2.77", "H79": "Si46 1.75, Ge72 1.83"}, "hirshfeld_charges_e": {"Si46": 0.05, "Ge72": 0.46, "Cl78": -0.22, "H79": -0.02}, "gap_eV": {"r²SCAN+rVV10": 1.43, "HSE06-D3(BJ)": 1.86}, "dipole_e_Å": -0.28}, {"state": "the path's end", "is": "a minimum", "energy_eV": -0.53, "lengths_Å": {"Ge72–Cl78": 2.16, "Si46–H79": 1.49, "Cl78–H79": 2.98, "Ge72–Si46": 4.25}, "stiff_vibrations_per_cm": [2202, 2208, 3783, 3801], "bonded_neighbours_Å": {"Si46": "H79 1.49, Si37 2.34, Si45 2.34, Si43 2.35", "Ge72": "H73 1.51, O76 1.76, O74 1.76, Cl78 2.16", "Cl78": "Ge72 2.16", "H79": "Si46 1.49"}, "hirshfeld_charges_e": {"Si46": 0.06, "Ge72": 0.51, "Cl78": -0.14, "H79": -0.08}, "gap_eV": {"r²SCAN+rVV10": 1.43, "HSE06-D3(BJ)": 1.85}, "dipole_e_Å": 0.16}, {"state": "the surface after the step", "is": "a minimum", "lengths_Å": {"Si46–H79": 1.5}, "stiff_vibrations_per_cm": [2145], "bonded_neighbours_Å": {"Si46": "H79 1.50, Si45 2.35, Si37 2.35, Si43 2.35", "H79": "Si46 1.50"}, "hirshfeld_charges_e": {"Si46": 0.06, "H79": -0.07}, "gap_eV": {"r²SCAN+rVV10": 1.43, "HSE06-D3(BJ)": 1.85}, "band_edges_from_the_vacuum_eV": {"r²SCAN+rVV10": {"highest_filled": -5.05, "lowest_empty": -3.62}, "HSE06-D3(BJ)": {"highest_filled": -5.27, "lowest_empty": -3.42}}, "dipole_e_Å": 0.0}, {"state": "the leaving gas", "is": "a molecule of GeH₃O₂Cl", "lengths_Å": {"Ge72–Cl78": 2.15}, "stiff_vibrations_per_cm": [2214, 3804, 3805], "bonded_neighbours_Å": {"Ge72": "H73 1.51, O76 1.75, O74 1.76, Cl78 2.15", "Cl78": "Ge72 2.15"}, "hirshfeld_charges_e": {"Ge72": 0.51, "Cl78": -0.17}, "homo_lumo_gap_eV": {"r²SCAN+rVV10": 6.86, "HSE06-D3(BJ)": 7.84}}]}, "structures": {"about": "Positions in Å of the reacting groups and the atoms that hold them, with the vacuum along +z. The minima and saddles are r²SCAN+rVV10's. The slab is periodic in its plane, so two bonded atoms may be printed a cell apart.", "the path's start": "Si37 5.76 5.56 13.76; Si43 1.92 5.55 13.77; Si45 3.84 2.21 13.76; Si46 3.85 4.43 14.51; Ge72 3.88 4.47 16.89; H73 5.01 3.75 17.63; O74 3.91 6.22 17.28; H75 4.57 6.42 17.95; O76 2.40 3.74 17.58; H77 1.61 4.13 17.19; Cl78 7.15 6.29 18.49; H79 7.33 5.61 17.41", "the saddle": "Si37 5.79 5.56 13.81; Si43 1.90 5.56 13.81; Si45 3.84 2.19 13.81; Si46 3.84 4.44 14.52; Ge72 3.31 3.96 17.17; H73 4.21 2.85 17.69; O74 2.69 5.31 18.11; H75 3.44 5.88 18.33; O76 1.77 3.18 16.76; H77 1.05 3.81 16.90; Cl78 5.62 5.46 17.41; H79 4.50 4.84 16.10", "the path's end": "Si37 5.77 5.55 13.75; Si43 1.93 5.55 13.78; Si45 3.84 2.21 13.76; Si46 3.86 4.43 14.50; Ge72 3.32 4.00 18.69; H73 4.50 3.14 18.31; O74 2.79 3.82 20.37; H75 3.08 4.56 20.91; O76 1.96 3.54 17.68; H77 1.13 3.91 18.00; Cl78 3.80 6.09 18.46; H79 3.92 4.43 15.99"}, "run_times": ["relaxations with the learned potential PET-MAD and D3(BJ) (77 atoms): 90 s on 8 vCPUs (AMD EPYC).", "search for the step's paths with the learned potential PET-MAD and D3(BJ) (79 atoms): 1,468 s on 16 vCPUs (AMD EPYC).", "starts for a second search with the learned potential PET-MAD and D3(BJ) (79 atoms): 200 s on 8 vCPUs (AMD EPYC).", "searches for saddles and their ends with a learned potential, and not DFT (79 atoms): 61 s on one shared H100.", "single points on a second search's paths with the learned potential PET-MAD and D3(BJ) (79 atoms): 93 s on 4 vCPUs (AMD EPYC).", "search for the lowest product with the learned potential PET-MAD and D3(BJ) (79 atoms): 131 s on 16 vCPUs (AMD EPYC).", "first guesses at the step's saddles with the learned potential PET-MAD and D3(BJ) (79 atoms): 255 s on 16 vCPUs (AMD EPYC).", "relaxations with a learned potential, and not DFT (72 atoms): 12 s on one shared H100.", "checks of the proposed structures with the learned potential PET-MAD and D3(BJ) (79 atoms): 74 s on 8 vCPUs (AMD EPYC).", "single points of a molecule or a capped cluster in HSE06-D3(BJ), ωB97M-V, r²SCAN+rVV10, in a triple-zeta basis, in PySCF, 7 runs (2 to 21 atoms): 6 to 192 s each on 8 vCPUs (AMD EPYC).", "CCSD(T) of a molecule or a capped cluster in a triple-zeta basis, with MP2 in a quadruple-zeta one, in PySCF, 4 runs (19 to 21 atoms): 573 to 1,249 s each on 16 vCPUs (AMD EPYC).", "CCSD(T) of a molecule or a capped cluster in a triple-zeta basis, with MP2 in a quadruple-zeta one, in PySCF, 3 runs (2 to 14 atoms): 8 to 74 s each on 8 vCPUs (AMD EPYC)."]}